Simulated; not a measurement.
{"material": "amorphous SiO₂/largely crystalline HfO₂ with an oxide layer of 50% La and 50% Sr", "family": "dipole layers between amorphous silica and largely crystalline hafnia", "design": {"dopant": "La", "codopant": "Sr", "share": 50}, "added_cations_1e14_per_cm2": {"La": 3.63, "Sr": 3.63}, "method": "Learned potentials made this structure. NEP89 quenched the two films, and PET-MAD relaxed them, and then, with every mass set to 25 u, melted the middle of the stack at 5000 K, held it at 3200 K for 4.5 ps, cooled it to 1400 K in 9 ps and then to 100 K, and relaxed it. r²SCAN at 500 eV (PAW, Γ point, dipole correction) then relaxed it for up to 12 steps, towards 0.12 eV/Å. Atoms tagged 0 stayed where the potentials put them, and those tagged 2 moved as one body. The undoped stacks' and crystalline oxides' values were calculated beforehand in the DFT code, with the same PAW files. A threshold shift is the vacuum step of a blank, which is the same stack with a layer of HfO₂, less this stack's.", "check_against_measurements": "This method missed its check: for six elements, differences between mean shifts were 0.32 V off, where 0.25 was allowed and predicting no change gives 0.44. That supports a large change's direction, and not its size. The other quantities are unchecked. Measured with Sr alone, in other stacks: the most negative of five caps of unknown dose (Kirsch et al., Applied Physics Letters, 2008), whose shifts were 0.25 to 0.6 V in size (Sivasubramani et al., VLSI Symposium 2007).", "limits": "There is no silicon channel, gate metal or fixed charge, and the layer was put at the interface by hand. The potentials have no explicit long-range electrostatics. PET-MAD's energies favour large dipoles more than r²SCAN's do, so it probably exaggerates differences between layers. The slab's free faces can set its gap. The melt's height is fixed by an assumed volume for each oxide, which the added thickness mostly repeats.", "note": "This is one small glass. Its step scatters from glass to glass by 0.6 to 1.2 V, depending on the layer, so only the mean of many is a prediction. A state's shares are as the DFT code divides it among the atoms, and another division would give other shares.", "zero_of_the_shifts": "The blank only adds HfO₂ to HfO₂, which should shift nothing, yet its vacuum step lies 0.26 ± 0.05 V from that of the stack with no layer, for an unknown cause. So the zero of these shifts is unsure by about that much, and those from the blank were mostly more negative than the measured ones.", "threshold_shift_of_all_cells_V": {"mean": -0.976, "standard_error": 0.083, "cells": 127, "mean_from_the_stack_with_no_layer": -0.716}, "r2SCAN": {"vacuum_step_hafnia_less_silica_eV": 0.126, "slab_gap_eV": 3.862, "highest_filled_state_shares": {"Si": 0.0, "O": 0.95, "Hf": 0.05, "Sr": 0.0, "La": 0.0}, "lowest_empty_state_shares": {"Si": 0.23, "O": 0.69, "Hf": 0.01, "Sr": 0.03, "La": 0.04}, "threshold_shift_V": -1.545, "largest_force_left_eV_per_angstrom": 0.109, "dopants": {"La": {"effective_coordination_number": 5.06, "oxygen_bond_angstrom": 2.396, "share_of_its_oxygens_on_Si": 0.4, "share_of_its_oxygens_on_Hf": 0.7}, "Sr": {"effective_coordination_number": 5.24, "oxygen_bond_angstrom": 2.533, "share_of_its_oxygens_on_Si": 0.56, "share_of_its_oxygens_on_Hf": 0.56}}, "Si_O_Si_bridges": 41, "oxygens_on_one_Si": 14, "O_O_bonds": 0}, "structure_from_the_learned_potentials": {"cell_angstrom": [10.5, 10.5, 29.0], "elements": "Si O O Si Si Si Si O O Si Si O Si O O O O O O Si O O Si O O O O Si O Si O Si O O O O O O Si O O O Si O Si O Si Si O Si O Si Si O O Si O O O O O O O Si O Si O O O O O O O O O Hf Hf Hf O O O Hf O Hf O Hf O Hf Hf Hf O O O Hf O O Hf Hf O O Hf Hf O O O Hf O O Hf O O Hf O O O O O Hf Hf O O Hf O O Hf O O Hf Hf O O O O O O O O O O O Hf O O O O Sr O Sr O O O La O La O La Sr O O La Sr O", "tags": "000110000011010101110110011001011111011101001111100011011110010010101010121212222212222122112112112121211122111211212122112212222111211211211122111111111111111111", "positions_angstrom": [[0.76, 0.581, 5.763], [4.452, 4.374, 7.929], [8.65, 3.185, 6.652], [2.422, 3.93, 11.502], [10.208, 5.071, 10.204], [4.683, 7.5, 6.462], [5.706, 1.906, 5.855], [0.191, 9.733, 6.469], [2.17, 0.05, 5.11], [8.631, 1.666, 6.063], [6.335, 7.486, 10.51], [4.648, 7.428, 10.307], [9.533, 9.768, 7.612], [0.065, 3.581, 13.654], [4.379, 6.017, 5.849], [9.308, 4.914, 11.535], [1.183, 1.844, 6.688], [8.682, 0.172, 10.284], [10.425, 6.658, 9.802], [6.927, 1.9, 12.983], [5.341, 3.475, 5.59], [6.014, 10.492, 9.205], [9.219, 4.146, 13.009], [3.704, 10.429, 7.365], [3.813, 7.754, 7.818], [2.926, 10.322, 12.135], [1.111, 4.398, 10.679], [9.352, 4.511, 7.256], [2.787, 3.875, 5.952], [7.952, 5.07, 15.575], [4.206, 8.718, 5.472], [0.768, 0.354, 16.607], [10.493, 9.304, 8.866], [0.457, 9.977, 17.953], [7.227, 0.869, 14.169], [6.59, 1.07, 11.594], [7.197, 1.58, 5.312], [6.83, 8.955, 11.032], [3.226, 4.371, 8.961], [6.667, 6.486, 11.676], [8.646, 0.603, 7.305], [2.416, 2.327, 11.798], [1.56, 3.396, 6.899], [2.054, 3.38, 8.445], [3.365, 7.346, 9.292], [3.732, 3.935, 10.421], [0.474, 8.182, 9.924], [2.579, 0.846, 10.955], [2.125, 8.171, 9.957], [7.62, 7.162, 7.611], [9.89, 1.242, 5.069], [4.726, 0.668, 8.395], [7.047, 10.478, 10.483], [0.988, 0.659, 10.468], [8.622, 8.436, 7.608], [10.129, 0.005, 11.149], [7.053, 6.994, 9.126], [3.652, 1.01, 9.664], [8.036, 3.038, 12.653], [9.582, 4.357, 8.852], [0.354, 4.46, 6.62], [10.447, 8.846, 11.32], [4.675, 0.869, 5.135], [4.265, 4.461, 6.304], [9.924, 0.488, 12.645], [3.661, 10.243, 5.74], [2.712, 5.885, 9.114], [8.454, 5.859, 7.027], [2.941, 4.958, 12.595], [5.608, 1.663, 7.472], [9.939, 0.837, 15.819], [6.298, 7.531, 6.724], [2.998, 0.136, 18.909], [6.476, 1.558, 23.928], [4.604, 7.947, 14.578], [5.038, 1.556, 22.402], [1.267, 7.902, 16.348], [10.294, 5.052, 22.398], [6.15, 10.305, 22.116], [8.921, 5.051, 23.866], [3.625, 6.812, 21.923], [10.288, 1.556, 22.399], [2.509, 8.314, 19.662], [5.036, 8.558, 22.408], [3.623, 10.31, 21.92], [7.624, 10.305, 23.5], [8.883, 3.296, 21.915], [4.098, 8.851, 18.537], [7.626, 6.804, 23.501], [7.627, 3.301, 23.498], [5.492, 2.555, 17.414], [10.315, 5.126, 20.294], [3.665, 8.562, 23.88], [5.106, 3.5, 15.467], [7.951, 0.129, 18.532], [8.876, 6.806, 21.916], [1.272, 10.141, 19.831], [7.212, 10.169, 20.239], [1.224, 8.557, 23.927], [0.566, 3.666, 18.289], [2.374, 6.806, 23.505], [9.229, 4.53, 18.648], [6.159, 3.305, 22.107], [0.698, 1.532, 20.297], [7.975, 6.076, 18.805], [1.743, 3.42, 19.863], [0.91, 3.304, 22.107], [6.482, 5.052, 23.928], [1.193, 6.769, 19.823], [7.75, 3.204, 18.805], [7.142, 3.634, 15.656], [2.375, 3.304, 23.502], [1.641, 9.858, 15.609], [4.0, 4.824, 16.513], [0.903, 6.806, 22.114], [5.57, 5.019, 20.203], [0.901, 10.307, 22.114], [5.773, 3.158, 19.355], [2.371, 10.307, 23.504], [8.917, 8.556, 23.871], [5.605, 7.364, 18.052], [4.894, 6.61, 16.064], [3.666, 1.557, 23.877], [3.632, 3.303, 21.919], [3.635, 1.49, 17.512], [6.151, 6.807, 22.117], [1.23, 5.054, 23.928], [10.288, 8.557, 22.4], [5.043, 5.054, 22.404], [5.823, 1.403, 20.257], [1.707, 1.667, 16.819], [7.815, 8.364, 19.937], [8.873, 10.307, 21.914], [2.416, 5.251, 20.006], [3.525, 2.832, 19.065], [6.477, 8.555, 23.931], [3.31, 7.769, 17.022], [3.945, 1.837, 15.435], [1.224, 1.56, 23.929], [5.373, 8.772, 20.229], [6.464, 6.839, 19.813], [5.207, 5.25, 14.39], [3.67, 5.055, 23.873], [8.917, 1.551, 23.873], [0.605, 6.729, 17.919], [1.303, 1.396, 13.856], [8.49, 5.221, 14.029], [2.757, 7.579, 13.014], [9.225, 4.847, 16.582], [1.679, 6.696, 14.937], [0.078, 8.561, 20.341], [5.166, 10.117, 14.935], [5.57, 2.707, 13.41], [8.353, 8.214, 17.471], [7.185, 9.573, 15.966], [5.441, 4.756, 12.265], [1.164, 4.505, 15.987], [4.768, 10.297, 17.208], [9.854, 8.198, 15.822], [7.839, 1.422, 16.689], [8.809, 9.366, 14.073], [7.031, 6.332, 16.029]]}, "structure_after_r2SCAN": {"cell_angstrom": [10.5, 10.5, 29.0], "elements": "Si O O Si Si Si Si O O Si Si O Si O O O O O O Si O O Si O O O O Si O Si O Si O O O O O O Si O O O Si O Si O Si Si O Si O Si Si O O Si O O O O O O O Si O Si O O O O O O O O O Hf Hf Hf O O O Hf O Hf O Hf O Hf Hf Hf O O O Hf O O Hf Hf O O Hf Hf O O O Hf O O Hf O O Hf O O O O O Hf Hf O O Hf O O Hf O O Hf Hf O O O O O O O O O O O Hf O O O O Sr O Sr O O O La O La O La Sr O O La Sr O", "tags": "000110000011010101110110011001011111011101001111100011011110010010101010121212222212222122112112112121211122111211212122112212222111211211211122111111111111111111", "positions_angstrom": [[0.76, 0.581, 5.763], [4.452, 4.374, 7.929], [8.65, 3.185, 6.652], [2.361, 3.893, 11.47], [10.166, 5.054, 10.216], [4.683, 7.5, 6.462], [5.706, 1.906, 5.855], [0.191, 9.733, 6.469], [2.17, 0.05, 5.11], [8.631, 1.666, 6.063], [6.361, 7.496, 10.501], [4.684, 7.398, 10.275], [9.533, 9.768, 7.612], [-0.246, 3.512, 13.636], [4.379, 6.017, 5.849], [9.218, 4.91, 11.502], [1.183, 1.844, 6.688], [8.68, 0.126, 10.128], [10.438, 6.637, 9.818], [6.641, 1.903, 12.768], [5.341, 3.475, 5.59], [6.009, 10.38, 9.07], [8.955, 4.103, 12.931], [3.704, 10.429, 7.365], [3.813, 7.754, 7.818], [2.945, 10.302, 12.113], [1.046, 4.33, 10.643], [9.352, 4.511, 7.256], [2.787, 3.875, 5.952], [7.486, 4.949, 15.407], [4.206, 8.718, 5.472], [0.222, 0.156, 16.35], [10.525, 9.273, 8.827], [-0.089, 9.794, 17.698], [6.848, 0.837, 13.937], [6.493, 1.104, 11.331], [7.197, 1.58, 5.312], [6.84, 8.979, 10.984], [3.225, 4.363, 8.963], [6.71, 6.555, 11.699], [8.646, 0.603, 7.305], [2.347, 2.299, 11.766], [1.56, 3.396, 6.899], [2.054, 3.38, 8.445], [3.382, 7.336, 9.297], [3.699, 3.898, 10.415], [0.484, 8.16, 9.898], [2.578, 0.829, 10.947], [2.136, 8.154, 9.953], [7.62, 7.162, 7.611], [9.89, 1.242, 5.069], [4.726, 0.668, 8.395], [7.043, 10.465, 10.346], [0.992, 0.619, 10.43], [8.622, 8.436, 7.608], [10.099, -0.015, 11.068], [7.074, 6.977, 9.122], [3.676, 1.014, 9.662], [7.79, 3.02, 12.475], [9.582, 4.357, 8.852], [0.354, 4.46, 6.62], [10.444, 8.834, 11.278], [4.675, 0.869, 5.135], [4.265, 4.461, 6.304], [9.784, 0.487, 12.523], [3.661, 10.243, 5.74], [2.723, 5.878, 9.121], [8.454, 5.859, 7.027], [2.803, 4.977, 12.523], [5.608, 1.663, 7.472], [9.39, 0.653, 15.592], [6.298, 7.531, 6.724], [2.413, -0.041, 18.593], [5.759, 1.358, 23.638], [4.124, 7.809, 14.349], [4.32, 1.357, 22.112], [0.702, 7.715, 16.129], [9.576, 4.852, 22.108], [5.433, 10.106, 21.826], [8.203, 4.851, 23.576], [2.907, 6.612, 21.633], [9.571, 1.357, 22.11], [1.917, 8.119, 19.359], [4.318, 8.358, 22.118], [2.905, 10.11, 21.63], [6.906, 10.106, 23.21], [8.165, 3.097, 21.625], [3.504, 8.687, 18.231], [6.909, 6.605, 23.211], [6.909, 3.102, 23.208], [4.95, 2.364, 17.116], [9.634, 5.018, 20.037], [2.947, 8.362, 23.59], [4.625, 3.368, 15.222], [7.292, -0.09, 18.274], [8.159, 6.607, 21.626], [0.711, 9.923, 19.585], [6.548, 9.972, 19.979], [0.507, 8.357, 23.638], [-0.033, 3.419, 18.121], [1.656, 6.607, 23.215], [8.622, 4.324, 18.444], [5.442, 3.105, 21.817], [0.128, 1.313, 20.035], [7.348, 5.863, 18.568], [1.206, 3.146, 19.637], [0.192, 3.105, 21.817], [5.764, 4.853, 23.638], [0.609, 6.567, 19.591], [7.148, 2.986, 18.567], [6.659, 3.523, 15.455], [1.658, 3.105, 23.212], [1.079, 9.66, 15.34], [3.504, 4.68, 16.259], [0.185, 6.607, 21.824], [4.922, 4.822, 19.92], [0.183, 10.108, 21.824], [5.17, 2.97, 19.089], [1.654, 10.108, 23.214], [8.199, 8.357, 23.581], [5.065, 7.232, 17.775], [4.41, 6.478, 15.854], [2.949, 1.357, 23.587], [2.914, 3.103, 21.629], [3.104, 1.288, 17.189], [5.434, 6.608, 21.827], [0.512, 4.854, 23.638], [9.57, 8.358, 22.11], [4.325, 4.854, 22.114], [5.16, 1.212, 19.974], [1.178, 1.477, 16.494], [7.166, 8.177, 19.714], [8.155, 10.108, 21.624], [1.767, 5.005, 19.797], [2.961, 2.641, 18.745], [5.759, 8.356, 23.641], [2.757, 7.567, 16.747], [3.425, 1.728, 15.093], [0.506, 1.36, 23.639], [4.712, 8.569, 19.952], [5.85, 6.639, 19.56], [4.865, 5.159, 14.254], [2.952, 4.856, 23.583], [8.199, 1.352, 23.583], [0.102, 6.495, 17.666], [1.108, 1.401, 13.804], [8.095, 5.128, 13.889], [2.252, 7.434, 12.9], [8.731, 4.679, 16.42], [1.1, 6.517, 14.715], [-0.531, 8.364, 20.05], [4.726, 9.984, 14.556], [5.257, 2.69, 13.112], [7.76, 8.048, 17.23], [6.68, 9.458, 15.654], [5.37, 4.859, 12.188], [0.707, 4.374, 15.943], [4.177, 10.098, 16.848], [9.302, 8.025, 15.614], [7.325, 1.285, 16.478], [8.476, 9.395, 13.898], [6.578, 6.219, 15.848]]}, "run_times": ["melt and quench of 2 cells with the learned potential PET-MAD, 64 runs (162 atoms): 2,197 to 5,242 s each on 4 vCPUs (AMD EPYC, Intel Xeon).", "r²SCAN relaxation, 128 runs (162 atoms): 117 to 1,333 s each on 16 vCPUs (AMD EPYC, Intel Xeon).", "HSE06 single point, 4 runs (162 atoms): 443 to 691 s each on 16 vCPUs (AMD EPYC)."]}